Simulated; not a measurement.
{"material": "amorphous Si₀.₈P₀.₂O₂.₁ on GaN", "family": "amorphous insulators on GaN and silicon carbide", "design": {"channel": "GaN", "host": "Si", "guest": "P", "share": 0.2, "nitrogen": 0}, "what": "one periodic stack of amorphous Si₀.₈P₀.₂O₂.₁ and GaN(0001), with two interfaces", "formula": "Ga120H18N120O93P8Si32", "method": "Quenched from the melt with the learned potential PET-MAD, and partly relaxed in r²SCAN with the channel's inner planes held. The barriers use this stack's line-up, HSE06 edges for the channel, and dielectric-dependent PBE0 edges for the vibrating glass. The channel is two mirrored halves, whose backs are capped with hydrogen and face each other across a gap.", "check_against_measurements": {"summary": "Barriers for holes were compared with 18 photoemission values from three groups, mostly of simple oxides on GaN. A change of insulator within one group's values was 0.63 eV off, against 1.03 eV for predicting no change, but among the metal oxides alone it was hardly better than predicting no change. Barriers for electrons failed the same check (1.6 eV off, no better than no change), and oxynitrides, the interface's own dipole and the other properties are unchecked.", "properties": {"barrier for holes": {"bar": "missed, with an error in a change of 0.63 eV, where 0.5 was allowed and predicting no change gives 1.03", "least_change_taken_as_resolved": "0.65 eV"}}, "failed": {"barrier for electrons": "an error in a change of 1.63 eV, against a bar of 0.50 and 1.60 for predicting no change"}}, "known_limit": "Against 12 measured cases on GaN and SiC, ten of this method's conduction edges were within about 0.8 eV, as often high as low. MgO's was about 3 eV too low, and that of an oxide of Al and Ti 1.5 eV too high. So a change in the barrier for electrons between insulators was no better than predicting none.", "caveats": ["By our own rule, a cell is partly crystallised if its cations' strongest Bragg peak is over half a perfect crystal's. Glassy ones have 0.15 to 0.4 of it, and some lie between.", "The hybrid's gaps of these glasses can miss those of real films by about 2 eV either way. Silica's is 9.9 eV against a measured 8.9 (Afanas'ev and Stesmans, 2000), and MgO's barriers on GaN are 2.3 eV for holes and 0.1 for electrons, against a measured 1.2 and 2.8 (Supardan and colleagues, 2019)."], "against_photoemission": "This very pair wasn't compared. In the check's SiO₂ on GaN, the barrier for holes is within 0.1 eV of the median of 2 series of measurements (whose values span 1.2 eV). This design may miss by another amount.", "quench_ps": 13.8, "partly_crystallised": false, "strongest_bragg_peak_of_the_cations": 0.214, "barriers_ev": {"electrons": 3.378, "holes": 2.695}, "r2scan_gap_at_one_k_point_ev": 0.984, "largest_force_left_ev_angstrom": 0.093, "structure_from_learned_potential": {"lattice_angstrom": [[9.567, 5.524, 0.0], [-9.567, 5.524, 0.0], [0.0, 0.0, 47.258]], "sites_fractional": [["Ga", 0.9997, 0.4983, 0.5904], ["Ga", 0.1622, 0.8289, 0.5959], ["Ga", 0.0074, 0.0002, 0.5941], ["Ga", 0.1688, 0.3296, 0.5912], ["Ga", 0.3213, 0.6554, 0.5957], ["Ga", 0.3307, 0.1606, 0.5908], ["Ga", 0.4909, 0.4916, 0.5973], ["Ga", 0.666, 0.8323, 0.5957], ["Ga", 0.4944, 0.9986, 0.5973], ["Ga", 0.6635, 0.3285, 0.5868], ["Ga", 0.8245, 0.6549, 0.5925], ["Ga", 0.8362, 0.173, 0.5929], ["N", 0.1659, 0.6669, 0.5793], ["N", 0.3309, 0.9925, 0.5805], ["N", 0.1657, 0.1613, 0.5771], ["N", 0.335, 0.5, 0.5796], ["N", 0.496, 0.8299, 0.5841], ["N", 0.501, 0.3355, 0.5789], ["N", 0.6593, 0.6626, 0.5825], ["N", 0.8343, 0.0005, 0.5828], ["N", 0.6602, 0.1584, 0.5799], ["N", 0.8301, 0.4934, 0.5775], ["N", 0.9925, 0.8229, 0.5808], ["N", 0.004, 0.334, 0.5786], ["Ga", 0.1679, 0.668, 0.5388], ["Ga", 0.3331, 0.9982, 0.5393], ["Ga", 0.1663, 0.1659, 0.5375], ["Ga", 0.3341, 0.5006, 0.5391], ["Ga", 0.4986, 0.8325, 0.5406], ["Ga", 0.4988, 0.3346, 0.538], ["Ga", 0.6644, 0.6653, 0.5399], ["Ga", 0.8342, 0.9998, 0.5398], ["Ga", 0.6651, 0.1637, 0.5383], ["Ga", 0.8339, 0.5003, 0.537], ["Ga", 0.0002, 0.8321, 0.5394], ["Ga", 0.0013, 0.3337, 0.5379], ["N", 0.0, 0.5, 0.5252], ["N", 0.1667, 0.8333, 0.5252], ["N", 0.0, 0.0, 0.5252], ["N", 0.1667, 0.3333, 0.5252], ["N", 0.3333, 0.6667, 0.5252], ["N", 0.3333, 0.1667, 0.5252], ["N", 0.5, 0.5, 0.5252], ["N", 0.6667, 0.8333, 0.5252], ["N", 0.5, 0.0, 0.5252], ["N", 0.6667, 0.3333, 0.5252], ["N", 0.8333, 0.6667, 0.5252], ["N", 0.8333, 0.1667, 0.5252], ["Ga", 0.0, 0.5, 0.4838], ["Ga", 0.1667, 0.8333, 0.4838], ["Ga", 0.0, 0.0, 0.4838], ["Ga", 0.1667, 0.3333, 0.4838], ["Ga", 0.3333, 0.6667, 0.4838], ["Ga", 0.3333, 0.1667, 0.4838], ["Ga", 0.5, 0.5, 0.4838], ["Ga", 0.6667, 0.8333, 0.4838], ["Ga", 0.5, 0.0, 0.4838], ["Ga", 0.6667, 0.3333, 0.4838], ["Ga", 0.8333, 0.6667, 0.4838], ["Ga", 0.8333, 0.1667, 0.4838], ["N", 0.1667, 0.6667, 0.4702], ["N", 0.3333, 1.0, 0.4702], ["N", 0.1667, 0.1667, 0.4702], ["N", 0.3333, 0.5, 0.4702], ["N", 0.5, 0.8333, 0.4702], ["N", 0.5, 0.3333, 0.4702], ["N", 0.6667, 0.6667, 0.4702], ["N", 0.8333, 1.0, 0.4702], ["N", 0.6667, 0.1667, 0.4702], ["N", 0.8333, 0.5, 0.4702], ["N", 0.0, 0.8333, 0.4702], ["N", 1.0, 0.3333, 0.4702], ["Ga", 0.1667, 0.6667, 0.4288], ["Ga", 0.3333, 1.0, 0.4288], ["Ga", 0.1667, 0.1667, 0.4288], ["Ga", 0.3333, 0.5, 0.4288], ["Ga", 0.5, 0.8333, 0.4288], ["Ga", 0.5, 0.3333, 0.4288], ["Ga", 0.6667, 0.6667, 0.4288], ["Ga", 0.8333, 1.0, 0.4288], ["Ga", 0.6667, 0.1667, 0.4288], ["Ga", 0.8333, 0.5, 0.4288], ["Ga", 0.0, 0.8333, 0.4288], ["Ga", 1.0, 0.3333, 0.4288], ["N", 0.0, 0.5, 0.4153], ["N", 0.1667, 0.8333, 0.4153], ["N", 0.0, 0.0, 0.4153], ["N", 0.1667, 0.3333, 0.4153], ["N", 0.3333, 0.6667, 0.4153], ["N", 0.3333, 0.1667, 0.4153], ["N", 0.5, 0.5, 0.4153], ["N", 0.6667, 0.8333, 0.4153], ["N", 0.5, 0.0, 0.4153], ["N", 0.6667, 0.3333, 0.4153], ["N", 0.8333, 0.6667, 0.4153], ["N", 0.8333, 0.1667, 0.4153], ["Ga", 0.0, 0.5, 0.3739], ["Ga", 0.1667, 0.8333, 0.3739], ["Ga", 0.0, 0.0, 0.3739], ["Ga", 0.1667, 0.3333, 0.3739], ["Ga", 0.3333, 0.6667, 0.3739], ["Ga", 0.3333, 0.1667, 0.3739], ["Ga", 0.5, 0.5, 0.3739], ["Ga", 0.6667, 0.8333, 0.3739], ["Ga", 0.5, 0.0, 0.3739], ["Ga", 0.6667, 0.3333, 0.3739], ["Ga", 0.8333, 0.6667, 0.3739], ["Ga", 0.8333, 0.1667, 0.3739], ["N", 0.1667, 0.6667, 0.3603], ["N", 0.3333, 1.0, 0.3603], ["N", 0.1667, 0.1667, 0.3603], ["N", 0.3333, 0.5, 0.3603], ["N", 0.5, 0.8333, 0.3603], ["N", 0.5, 0.3333, 0.3603], ["N", 0.6667, 0.6667, 0.3603], ["N", 0.8333, 1.0, 0.3603], ["N", 0.6667, 0.1667, 0.3603], ["N", 0.8333, 0.5, 0.3603], ["N", 0.0, 0.8333, 0.3603], ["N", 1.0, 0.3333, 0.3603], ["H", 0.3333, 1.0, 0.3388], ["H", 0.1667, 0.1667, 0.3388], ["H", 0.3333, 0.5, 0.3388], ["H", 0.5, 0.8333, 0.3388], ["H", 0.6667, 0.6667, 0.3388], ["H", 0.6667, 0.1667, 0.3388], ["H", 0.8333, 0.5, 0.3388], ["H", 0.0, 0.8333, 0.3388], ["H", 1.0, 0.3333, 0.3388], ["Ga", 0.0007, 0.5091, 0.9994], ["Ga", 0.1669, 0.8374, 0.0055], ["Ga", 0.0003, 0.0051, 0.0004], ["Ga", 0.1734, 0.3392, 0.9971], ["Ga", 0.3339, 0.6748, 0.0022], ["Ga", 0.3343, 0.1698, 0.0022], ["Ga", 0.4995, 0.5069, 0.0003], ["Ga", 0.668, 0.8384, 0.0005], ["Ga", 0.5044, 0.0024, 0.999], ["Ga", 0.6648, 0.3368, 0.0013], ["Ga", 0.8294, 0.6676, 0.9989], ["Ga", 0.8432, 0.1788, 0.9925], ["N", 0.1662, 0.6711, 0.0163], ["N", 0.3385, 0.004, 0.0146], ["N", 0.1671, 0.1718, 0.0135], ["N", 0.334, 0.506, 0.0134], ["N", 0.503, 0.8385, 0.0143], ["N", 0.4968, 0.3388, 0.0139], ["N", 0.6649, 0.6688, 0.0144], ["N", 0.835, 0.0073, 0.0124], ["N", 0.6723, 0.1706, 0.0119], ["N", 0.8319, 0.5033, 0.0134], ["N", 0.996, 0.8336, 0.014], ["N", 0.0059, 0.3414, 0.0103], ["Ga", 0.1663, 0.6661, 0.0563], ["Ga", 0.3355, 0.0009, 0.0557], ["Ga", 0.1662, 0.1678, 0.0547], ["Ga", 0.333, 0.5001, 0.0547], ["Ga", 0.5008, 0.8343, 0.0551], ["Ga", 0.4999, 0.3346, 0.0552], ["Ga", 0.6664, 0.6669, 0.055], ["Ga", 0.8334, 0.0018, 0.0539], ["Ga", 0.6688, 0.1667, 0.0536], ["Ga", 0.8338, 0.5011, 0.0546], ["Ga", 0.9979, 0.8328, 0.0553], ["Ga", 0.0003, 0.3335, 0.0529], ["N", 0.0, 0.5, 0.0685], ["N", 0.1667, 0.8333, 0.0685], ["N", 0.0, 0.0, 0.0685], ["N", 0.1667, 0.3333, 0.0685], ["N", 0.3333, 0.6667, 0.0685], ["N", 0.3333, 0.1667, 0.0685], ["N", 0.5, 0.5, 0.0685], ["N", 0.6667, 0.8333, 0.0685], ["N", 0.5, 0.0, 0.0685], ["N", 0.6667, 0.3333, 0.0685], ["N", 0.8333, 0.6667, 0.0685], ["N", 0.8333, 0.1667, 0.0685], ["Ga", 0.0, 0.5, 0.1099], ["Ga", 0.1667, 0.8333, 0.1099], ["Ga", 0.0, 0.0, 0.1099], ["Ga", 0.1667, 0.3333, 0.1099], ["Ga", 0.3333, 0.6667, 0.1099], ["Ga", 0.3333, 0.1667, 0.1099], ["Ga", 0.5, 0.5, 0.1099], ["Ga", 0.6667, 0.8333, 0.1099], ["Ga", 0.5, 0.0, 0.1099], ["Ga", 0.6667, 0.3333, 0.1099], ["Ga", 0.8333, 0.6667, 0.1099], ["Ga", 0.8333, 0.1667, 0.1099], ["N", 0.1667, 0.6667, 0.1235], ["N", 0.3333, 1.0, 0.1235], ["N", 0.1667, 0.1667, 0.1235], ["N", 0.3333, 0.5, 0.1235], ["N", 0.5, 0.8333, 0.1235], ["N", 0.5, 0.3333, 0.1235], ["N", 0.6667, 0.6667, 0.1235], ["N", 0.8333, 1.0, 0.1235], ["N", 0.6667, 0.1667, 0.1235], ["N", 0.8333, 0.5, 0.1235], ["N", 0.0, 0.8333, 0.1235], ["N", 1.0, 0.3333, 0.1235], ["Ga", 0.1667, 0.6667, 0.1649], ["Ga", 0.3333, 1.0, 0.1649], ["Ga", 0.1667, 0.1667, 0.1649], ["Ga", 0.3333, 0.5, 0.1649], ["Ga", 0.5, 0.8333, 0.1649], ["Ga", 0.5, 0.3333, 0.1649], ["Ga", 0.6667, 0.6667, 0.1649], ["Ga", 0.8333, 1.0, 0.1649], ["Ga", 0.6667, 0.1667, 0.1649], ["Ga", 0.8333, 0.5, 0.1649], ["Ga", 0.0, 0.8333, 0.1649], ["Ga", 1.0, 0.3333, 0.1649], ["N", 0.0, 0.5, 0.1784], ["N", 0.1667, 0.8333, 0.1784], ["N", 0.0, 0.0, 0.1784], ["N", 0.1667, 0.3333, 0.1784], ["N", 0.3333, 0.6667, 0.1784], ["N", 0.3333, 0.1667, 0.1784], ["N", 0.5, 0.5, 0.1784], ["N", 0.6667, 0.8333, 0.1784], ["N", 0.5, 0.0, 0.1784], ["N", 0.6667, 0.3333, 0.1784], ["N", 0.8333, 0.6667, 0.1784], ["N", 0.8333, 0.1667, 0.1784], ["Ga", 0.0, 0.5, 0.2198], ["Ga", 0.1667, 0.8333, 0.2198], ["Ga", 0.0, 0.0, 0.2198], ["Ga", 0.1667, 0.3333, 0.2198], ["Ga", 0.3333, 0.6667, 0.2198], ["Ga", 0.3333, 0.1667, 0.2198], ["Ga", 0.5, 0.5, 0.2198], ["Ga", 0.6667, 0.8333, 0.2198], ["Ga", 0.5, 0.0, 0.2198], ["Ga", 0.6667, 0.3333, 0.2198], ["Ga", 0.8333, 0.6667, 0.2198], ["Ga", 0.8333, 0.1667, 0.2198], ["N", 0.1667, 0.6667, 0.2334], ["N", 0.3333, 1.0, 0.2334], ["N", 0.1667, 0.1667, 0.2334], ["N", 0.3333, 0.5, 0.2334], ["N", 0.5, 0.8333, 0.2334], ["N", 0.5, 0.3333, 0.2334], ["N", 0.6667, 0.6667, 0.2334], ["N", 0.8333, 1.0, 0.2334], ["N", 0.6667, 0.1667, 0.2334], ["N", 0.8333, 0.5, 0.2334], ["N", 0.0, 0.8333, 0.2334], ["N", 1.0, 0.3333, 0.2334], ["H", 0.3333, 1.0, 0.255], ["H", 0.1667, 0.1667, 0.255], ["H", 0.3333, 0.5, 0.255], ["H", 0.5, 0.8333, 0.255], ["H", 0.6667, 0.6667, 0.255], ["H", 0.6667, 0.1667, 0.255], ["H", 0.8333, 0.5, 0.255], ["H", 0.0, 0.8333, 0.255], ["H", 1.0, 0.3333, 0.255], ["Si", 0.8652, 0.0754, 0.6881], ["P", 0.238, 0.1434, 0.849], ["O", 0.954, 0.6828, 0.6653], ["O", 0.5992, 0.7463, 0.8095], ["O", 0.804, 0.3243, 0.8771], ["O", 0.39, 0.8995, 0.7927], ["O", 0.5875, 0.664, 0.6761], ["O", 0.1946, 0.8651, 0.9613], ["O", 0.2682, 0.5994, 0.632], ["O", 0.6651, 0.82, 0.9621], ["O", 0.4783, 0.5896, 0.7261], ["O", 0.4621, 0.9277, 0.8482], ["O", 0.7728, 0.7561, 0.8616], ["O", 0.3037, 0.0572, 0.8548], ["O", 0.9925, 0.328, 0.846], ["O", 0.3697, 0.1337, 0.7149], ["O", 0.6178, 0.3523, 0.9638], ["O", 0.0046, 0.8344, 0.8897], ["Si", 0.3549, 0.4501, 0.9379], ["Si", 0.1373, 0.7946, 0.6654], ["Si", 0.8877, 0.1087, 0.9274], ["O", 0.4445, 0.4496, 0.6353], ["P", 0.8984, 0.0066, 0.7736], ["O", 0.3265, 0.7006, 0.876], ["Si", 0.2688, 0.8095, 0.77], ["O", 0.9637, 0.0524, 0.6678], ["O", 0.4927, 0.8201, 0.6677], ["O", 0.9881, 0.5518, 0.627], ["O", 0.3049, 0.5419, 0.9196], ["O", 0.3178, 0.9141, 0.6806], ["P", 0.691, 0.8891, 0.8], ["O", 0.1081, 0.9186, 0.6788], ["Si", 0.6706, 0.2698, 0.798], ["O", 0.6313, 0.585, 0.7689], ["O", 0.4694, 0.9413, 0.9048], ["Si", 0.4725, 0.5053, 0.7544], ["Si", 0.7321, 0.3321, 0.7399], ["O", 0.1147, 0.1028, 0.873], ["O", 0.5478, 0.1542, 0.8166], ["Si", 0.8877, 0.315, 0.6571], ["O", 0.9888, 0.9652, 0.7598], ["O", 0.0284, 0.5937, 0.9646], ["O", 0.0512, 0.4019, 0.6647], ["Si", 0.9848, 0.4061, 0.818], ["O", 0.3405, 0.3036, 0.8591], ["O", 0.4631, 0.3993, 0.6922], ["O", 0.1085, 0.4269, 0.797], ["Si", 0.9694, 0.2557, 0.7408], ["O", 0.8546, 0.5765, 0.872], ["O", 0.9267, 0.1475, 0.9604], ["Si", 0.9079, 0.7377, 0.8647], ["O", 0.5915, 0.3751, 0.8795], ["O", 0.8416, 0.2602, 0.6257], ["O", 0.2468, 0.6548, 0.7639], ["O", 0.3657, 0.1902, 0.6278], ["Si", 0.4497, 0.5397, 0.693], ["O", 0.1921, 0.0181, 0.9199], ["P", 0.6284, 0.8119, 0.6663], ["O", 0.7672, 0.5661, 0.6292], ["O", 0.9315, 0.162, 0.7701], ["Si", 0.4981, 0.989, 0.8175], ["O", 0.6343, 0.3253, 0.7143], ["Si", 0.7518, 0.4301, 0.8871], ["Si", 0.3118, 0.2906, 0.6411], ["Si", 0.9573, 0.3369, 0.8794], ["O", 0.8158, 0.4161, 0.6637], ["O", 0.8576, 0.9699, 0.8067], ["O", 0.1863, 0.7057, 0.9187], ["Si", 0.1984, 0.5524, 0.6626], ["O", 0.2416, 0.3518, 0.9606], ["O", 0.5988, 0.8319, 0.8771], ["Si", 0.6668, 0.6888, 0.9484], ["O", 0.1822, 0.1479, 0.8208], ["O", 0.8649, 0.3159, 0.7336], ["O", 0.7254, 0.9153, 0.6893], ["O", 0.0742, 0.9921, 0.6283], ["Si", 0.2257, 0.6046, 0.901], ["O", 0.5105, 0.5595, 0.8722], ["Si", 0.4762, 0.961, 0.6674], ["O", 0.5032, 0.5479, 0.9577], ["Si", 0.0607, 0.9938, 0.8986], ["O", 0.2342, 0.1946, 0.6696], ["O", 0.1765, 0.2923, 0.6278], ["O", 0.6896, 0.842, 0.6368], ["O", 0.7849, 0.6616, 0.9614], ["O", 0.0004, 0.7841, 0.8357], ["O", 0.3235, 0.128, 0.9633], ["P", 0.734, 0.5397, 0.7789], ["O", 0.9422, 0.0047, 0.9161], ["P", 0.7093, 0.3265, 0.9433], ["O", 0.8156, 0.3085, 0.9601], ["O", 0.4499, 0.3532, 0.7463], ["P", 0.1917, 0.0046, 0.952], ["O", 0.0027, 0.5619, 0.8195], ["O", 0.7909, 0.4924, 0.7538], ["O", 0.5363, 0.0365, 0.699], ["Si", 0.4749, 0.2996, 0.7158], ["O", 0.3138, 0.8945, 0.7395], ["O", 0.6152, 0.1981, 0.9243], ["Si", 0.2085, 0.4951, 0.7702], ["O", 0.3066, 0.5258, 0.6826], ["O", 0.7758, 0.449, 0.9216], ["O", 0.7303, 0.9129, 0.7664], ["P", 0.8791, 0.5556, 0.6464], ["Si", 0.0081, 0.7029, 0.8086], ["O", 0.8109, 0.1775, 0.677], ["O", 0.7205, 0.0332, 0.9233], ["Si", 0.5781, 0.0337, 0.9296], ["Si", 0.637, 0.7109, 0.8814], ["O", 0.8286, 0.3112, 0.8045], ["O", 0.1939, 0.8263, 0.6333], ["O", 0.5183, 0.0262, 0.6369], ["O", 0.165, 0.6662, 0.6773], ["O", 0.0571, 0.9853, 0.9641], ["Si", 0.1773, 0.7052, 0.9522], ["O", 0.944, 0.1396, 0.7176], ["O", 0.0803, 0.4888, 0.8881], ["O", 0.3074, 0.6992, 0.9652], ["O", 0.8574, 0.6644, 0.7922], ["O", 0.6397, 0.225, 0.7648], ["Si", 0.3797, 0.9941, 0.7122], ["Si", 0.1015, 0.0408, 0.661], ["O", 0.1246, 0.7846, 0.7846], ["O", 0.4008, 0.3738, 0.9142], ["O", 0.647, 0.9974, 0.8077], ["O", 0.662, 0.4173, 0.8], ["O", 0.9543, 0.2323, 0.9031], ["O", 0.3545, 0.4963, 0.775], ["Si", 0.4579, 0.3994, 0.8816], ["Si", 0.4644, 0.8531, 0.8772], ["O", 0.5181, 0.9961, 0.9608], ["O", 0.124, 0.3902, 0.7436], ["O", 0.6704, 0.6936, 0.9143]]}, "structure_after_r2scan": {"lattice_angstrom": [[9.567, 5.524, 0.0], [-9.567, 5.524, 0.0], [0.0, 0.0, 47.258]], "sites_fractional": [["Ga", 0.0013, 0.4997, 0.5899], ["Ga", 0.1646, 0.8291, 0.5956], ["Ga", 0.0076, 0.9997, 0.5946], ["Ga", 0.1689, 0.329, 0.5918], ["Ga", 0.323, 0.6553, 0.5958], ["Ga", 0.3319, 0.1603, 0.5903], ["Ga", 0.4915, 0.4908, 0.5972], ["Ga", 0.6673, 0.8327, 0.596], ["Ga", 0.4962, 0.9991, 0.5976], ["Ga", 0.6641, 0.33, 0.5871], ["Ga", 0.8259, 0.6553, 0.5928], ["Ga", 0.8374, 0.1726, 0.5935], ["N", 0.168, 0.6673, 0.5792], ["N", 0.3329, 0.9925, 0.5803], ["N", 0.1656, 0.1605, 0.5775], ["N", 0.3352, 0.4992, 0.5798], ["N", 0.4974, 0.8302, 0.5842], ["N", 0.5013, 0.3353, 0.5788], ["N", 0.6606, 0.6625, 0.5828], ["N", 0.8349, 0.0002, 0.5828], ["N", 0.6625, 0.1604, 0.5805], ["N", 0.8312, 0.4944, 0.5775], ["N", 0.9942, 0.8237, 0.5812], ["N", 0.0041, 0.3341, 0.5789], ["Ga", 0.1684, 0.6682, 0.5387], ["Ga", 0.3334, 0.998, 0.5392], ["Ga", 0.166, 0.1658, 0.5377], ["Ga", 0.3341, 0.5005, 0.5391], ["Ga", 0.4988, 0.8326, 0.5406], ["Ga", 0.4991, 0.3347, 0.5379], ["Ga", 0.6646, 0.6654, 0.5399], ["Ga", 0.8342, 0.9998, 0.5399], ["Ga", 0.6653, 0.1639, 0.5385], ["Ga", 0.834, 0.5005, 0.537], ["Ga", 0.0002, 0.8324, 0.5395], ["Ga", 0.0013, 0.3336, 0.5381], ["N", 0.0, 0.5, 0.5252], ["N", 0.1667, 0.8333, 0.5252], ["N", 0.0, 0.0, 0.5252], ["N", 0.1667, 0.3333, 0.5252], ["N", 0.3333, 0.6667, 0.5252], ["N", 0.3333, 0.1667, 0.5252], ["N", 0.5, 0.5, 0.5252], ["N", 0.6667, 0.8333, 0.5252], ["N", 0.5, 0.0, 0.5252], ["N", 0.6667, 0.3333, 0.5252], ["N", 0.8333, 0.6667, 0.5252], ["N", 0.8333, 0.1667, 0.5252], ["Ga", 0.0, 0.5, 0.4838], ["Ga", 0.1667, 0.8333, 0.4838], ["Ga", 0.0, 0.0, 0.4838], ["Ga", 0.1667, 0.3333, 0.4838], ["Ga", 0.3333, 0.6667, 0.4838], ["Ga", 0.3333, 0.1667, 0.4838], ["Ga", 0.5, 0.5, 0.4838], ["Ga", 0.6667, 0.8333, 0.4838], ["Ga", 0.5, 0.0, 0.4838], ["Ga", 0.6667, 0.3333, 0.4838], ["Ga", 0.8333, 0.6667, 0.4838], ["Ga", 0.8333, 0.1667, 0.4838], ["N", 0.1667, 0.6667, 0.4702], ["N", 0.3333, 1.0, 0.4702], ["N", 0.1667, 0.1667, 0.4702], ["N", 0.3333, 0.5, 0.4702], ["N", 0.5, 0.8333, 0.4702], ["N", 0.5, 0.3333, 0.4702], ["N", 0.6667, 0.6667, 0.4702], ["N", 0.8333, 1.0, 0.4702], ["N", 0.6667, 0.1667, 0.4702], ["N", 0.8333, 0.5, 0.4702], ["N", 0.0, 0.8333, 0.4702], ["N", 1.0, 0.3333, 0.4702], ["Ga", 0.1667, 0.6667, 0.4288], ["Ga", 0.3333, 1.0, 0.4288], ["Ga", 0.1667, 0.1667, 0.4288], ["Ga", 0.3333, 0.5, 0.4288], ["Ga", 0.5, 0.8333, 0.4288], ["Ga", 0.5, 0.3333, 0.4288], ["Ga", 0.6667, 0.6667, 0.4288], ["Ga", 0.8333, 1.0, 0.4288], ["Ga", 0.6667, 0.1667, 0.4288], ["Ga", 0.8333, 0.5, 0.4288], ["Ga", 0.0, 0.8333, 0.4288], ["Ga", 1.0, 0.3333, 0.4288], ["N", 0.0, 0.5, 0.4153], ["N", 0.1667, 0.8333, 0.4153], ["N", 0.0, 0.0, 0.4153], ["N", 0.1667, 0.3333, 0.4153], ["N", 0.3333, 0.6667, 0.4153], ["N", 0.3333, 0.1667, 0.4153], ["N", 0.5, 0.5, 0.4153], ["N", 0.6667, 0.8333, 0.4153], ["N", 0.5, 0.0, 0.4153], ["N", 0.6667, 0.3333, 0.4153], ["N", 0.8333, 0.6667, 0.4153], ["N", 0.8333, 0.1667, 0.4153], ["Ga", 0.0, 0.5, 0.3739], ["Ga", 0.1667, 0.8333, 0.3739], ["Ga", 0.0, 0.0, 0.3739], ["Ga", 0.1667, 0.3333, 0.3739], ["Ga", 0.3333, 0.6667, 0.3739], ["Ga", 0.3333, 0.1667, 0.3739], ["Ga", 0.5, 0.5, 0.3739], ["Ga", 0.6667, 0.8333, 0.3739], ["Ga", 0.5, 0.0, 0.3739], ["Ga", 0.6667, 0.3333, 0.3739], ["Ga", 0.8333, 0.6667, 0.3739], ["Ga", 0.8333, 0.1667, 0.3739], ["N", 0.1667, 0.6667, 0.3603], ["N", 0.3333, 1.0, 0.3603], ["N", 0.1667, 0.1667, 0.3603], ["N", 0.3333, 0.5, 0.3603], ["N", 0.5, 0.8333, 0.3603], ["N", 0.5, 0.3333, 0.3603], ["N", 0.6667, 0.6667, 0.3603], ["N", 0.8333, 1.0, 0.3603], ["N", 0.6667, 0.1667, 0.3603], ["N", 0.8333, 0.5, 0.3603], ["N", 0.0, 0.8333, 0.3603], ["N", 1.0, 0.3333, 0.3603], ["H", 0.3333, 1.0, 0.3388], ["H", 0.1667, 0.1667, 0.3388], ["H", 0.3333, 0.5, 0.3388], ["H", 0.5, 0.8333, 0.3388], ["H", 0.6667, 0.6667, 0.3388], ["H", 0.6667, 0.1667, 0.3388], ["H", 0.8333, 0.5, 0.3388], ["H", 0.0, 0.8333, 0.3388], ["H", 1.0, 0.3333, 0.3388], ["Ga", 0.0005, 0.5086, 0.9994], ["Ga", 0.1669, 0.837, 0.0055], ["Ga", 0.0005, 0.0051, 0.0003], ["Ga", 0.1739, 0.3387, 0.9971], ["Ga", 0.3338, 0.6746, 0.0023], ["Ga", 0.3346, 0.1692, 0.0022], ["Ga", 0.4994, 0.5065, 0.0004], ["Ga", 0.668, 0.8379, 0.0004], ["Ga", 0.505, 0.0022, 0.9992], ["Ga", 0.6649, 0.3363, 0.0014], ["Ga", 0.8293, 0.6673, 0.9989], ["Ga", 0.8439, 0.1783, 0.9927], ["N", 0.1661, 0.6709, 0.0163], ["N", 0.3387, 0.0035, 0.0146], ["N", 0.1677, 0.1716, 0.0135], ["N", 0.3342, 0.5058, 0.0133], ["N", 0.5032, 0.8381, 0.0144], ["N", 0.4969, 0.3384, 0.0139], ["N", 0.6649, 0.6684, 0.0144], ["N", 0.8353, 0.0066, 0.0124], ["N", 0.6726, 0.1707, 0.012], ["N", 0.832, 0.5031, 0.0134], ["N", 0.9963, 0.8336, 0.0139], ["N", 0.0064, 0.3411, 0.0103], ["Ga", 0.1663, 0.6661, 0.0563], ["Ga", 0.3357, 0.0009, 0.0556], ["Ga", 0.1663, 0.1678, 0.0547], ["Ga", 0.3331, 0.5001, 0.0547], ["Ga", 0.5009, 0.8343, 0.0551], ["Ga", 0.4998, 0.3346, 0.0552], ["Ga", 0.6664, 0.6669, 0.055], ["Ga", 0.8333, 0.0016, 0.0539], ["Ga", 0.6687, 0.1666, 0.0537], ["Ga", 0.8338, 0.5011, 0.0546], ["Ga", 0.9978, 0.8328, 0.0552], ["Ga", 0.0004, 0.3335, 0.053], ["N", 0.0, 0.5, 0.0685], ["N", 0.1667, 0.8333, 0.0685], ["N", 0.0, 0.0, 0.0685], ["N", 0.1667, 0.3333, 0.0685], ["N", 0.3333, 0.6667, 0.0685], ["N", 0.3333, 0.1667, 0.0685], ["N", 0.5, 0.5, 0.0685], ["N", 0.6667, 0.8333, 0.0685], ["N", 0.5, 0.0, 0.0685], ["N", 0.6667, 0.3333, 0.0685], ["N", 0.8333, 0.6667, 0.0685], ["N", 0.8333, 0.1667, 0.0685], ["Ga", 0.0, 0.5, 0.1099], ["Ga", 0.1667, 0.8333, 0.1099], ["Ga", 0.0, 0.0, 0.1099], ["Ga", 0.1667, 0.3333, 0.1099], ["Ga", 0.3333, 0.6667, 0.1099], ["Ga", 0.3333, 0.1667, 0.1099], ["Ga", 0.5, 0.5, 0.1099], ["Ga", 0.6667, 0.8333, 0.1099], ["Ga", 0.5, 0.0, 0.1099], ["Ga", 0.6667, 0.3333, 0.1099], ["Ga", 0.8333, 0.6667, 0.1099], ["Ga", 0.8333, 0.1667, 0.1099], ["N", 0.1667, 0.6667, 0.1235], ["N", 0.3333, 1.0, 0.1235], ["N", 0.1667, 0.1667, 0.1235], ["N", 0.3333, 0.5, 0.1235], ["N", 0.5, 0.8333, 0.1235], ["N", 0.5, 0.3333, 0.1235], ["N", 0.6667, 0.6667, 0.1235], ["N", 0.8333, 1.0, 0.1235], ["N", 0.6667, 0.1667, 0.1235], ["N", 0.8333, 0.5, 0.1235], ["N", 0.0, 0.8333, 0.1235], ["N", 1.0, 0.3333, 0.1235], ["Ga", 0.1667, 0.6667, 0.1649], ["Ga", 0.3333, 1.0, 0.1649], ["Ga", 0.1667, 0.1667, 0.1649], ["Ga", 0.3333, 0.5, 0.1649], ["Ga", 0.5, 0.8333, 0.1649], ["Ga", 0.5, 0.3333, 0.1649], ["Ga", 0.6667, 0.6667, 0.1649], ["Ga", 0.8333, 1.0, 0.1649], ["Ga", 0.6667, 0.1667, 0.1649], ["Ga", 0.8333, 0.5, 0.1649], ["Ga", 0.0, 0.8333, 0.1649], ["Ga", 1.0, 0.3333, 0.1649], ["N", 0.0, 0.5, 0.1784], ["N", 0.1667, 0.8333, 0.1784], ["N", 0.0, 0.0, 0.1784], ["N", 0.1667, 0.3333, 0.1784], ["N", 0.3333, 0.6667, 0.1784], ["N", 0.3333, 0.1667, 0.1784], ["N", 0.5, 0.5, 0.1784], ["N", 0.6667, 0.8333, 0.1784], ["N", 0.5, 0.0, 0.1784], ["N", 0.6667, 0.3333, 0.1784], ["N", 0.8333, 0.6667, 0.1784], ["N", 0.8333, 0.1667, 0.1784], ["Ga", 0.0, 0.5, 0.2198], ["Ga", 0.1667, 0.8333, 0.2198], ["Ga", 0.0, 0.0, 0.2198], ["Ga", 0.1667, 0.3333, 0.2198], ["Ga", 0.3333, 0.6667, 0.2198], ["Ga", 0.3333, 0.1667, 0.2198], ["Ga", 0.5, 0.5, 0.2198], ["Ga", 0.6667, 0.8333, 0.2198], ["Ga", 0.5, 0.0, 0.2198], ["Ga", 0.6667, 0.3333, 0.2198], ["Ga", 0.8333, 0.6667, 0.2198], ["Ga", 0.8333, 0.1667, 0.2198], ["N", 0.1667, 0.6667, 0.2334], ["N", 0.3333, 1.0, 0.2334], ["N", 0.1667, 0.1667, 0.2334], ["N", 0.3333, 0.5, 0.2334], ["N", 0.5, 0.8333, 0.2334], ["N", 0.5, 0.3333, 0.2334], ["N", 0.6667, 0.6667, 0.2334], ["N", 0.8333, 1.0, 0.2334], ["N", 0.6667, 0.1667, 0.2334], ["N", 0.8333, 0.5, 0.2334], ["N", 0.0, 0.8333, 0.2334], ["N", 1.0, 0.3333, 0.2334], ["H", 0.3333, 1.0, 0.255], ["H", 0.1667, 0.1667, 0.255], ["H", 0.3333, 0.5, 0.255], ["H", 0.5, 0.8333, 0.255], ["H", 0.6667, 0.6667, 0.255], ["H", 0.6667, 0.1667, 0.255], ["H", 0.8333, 0.5, 0.255], ["H", 0.0, 0.8333, 0.255], ["H", 1.0, 0.3333, 0.255], ["Si", 0.8661, 0.0766, 0.6919], ["P", 0.2262, 0.1457, 0.8456], ["O", 0.9573, 0.6788, 0.6654], ["O", 0.6069, 0.7543, 0.8124], ["O", 0.8034, 0.3214, 0.8771], ["O", 0.3924, 0.9041, 0.793], ["O", 0.5912, 0.6665, 0.6765], ["O", 0.194, 0.8647, 0.9615], ["O", 0.2741, 0.6018, 0.6324], ["O", 0.664, 0.8181, 0.9621], ["O", 0.483, 0.5921, 0.7268], ["O", 0.4603, 0.9297, 0.849], ["O", 0.7724, 0.7547, 0.8622], ["O", 0.2849, 0.0512, 0.8437], ["O", 0.9972, 0.3326, 0.8465], ["O", 0.3748, 0.1369, 0.7156], ["O", 0.6185, 0.3502, 0.9638], ["O", 0.0024, 0.8288, 0.8908], ["Si", 0.3543, 0.4496, 0.9377], ["Si", 0.1393, 0.7951, 0.6653], ["Si", 0.8882, 0.1068, 0.9273], ["O", 0.448, 0.4454, 0.6352], ["P", 0.9177, 0.0214, 0.7808], ["O", 0.3227, 0.6989, 0.8757], ["Si", 0.2716, 0.8118, 0.7705], ["O", 0.9744, 0.0628, 0.6731], ["O", 0.4948, 0.8217, 0.6681], ["O", 0.9909, 0.5469, 0.627], ["O", 0.3062, 0.5439, 0.9196], ["O", 0.3195, 0.9172, 0.6808], ["P", 0.6985, 0.8973, 0.8034], ["O", 0.1068, 0.9158, 0.6793], ["Si", 0.6727, 0.2737, 0.7994], ["O", 0.6332, 0.589, 0.7705], ["O", 0.4687, 0.9378, 0.9052], ["Si", 0.4765, 0.5082, 0.7552], ["Si", 0.7351, 0.3345, 0.7417], ["O", 0.1153, 0.0946, 0.8723], ["O", 0.5507, 0.1595, 0.8182], ["Si", 0.8935, 0.3122, 0.6585], ["O", 0.0146, 0.9827, 0.7691], ["O", 0.0291, 0.5927, 0.9646], ["O", 0.0574, 0.4048, 0.6656], ["Si", 0.9876, 0.4105, 0.8187], ["O", 0.3411, 0.2945, 0.8592], ["O", 0.4686, 0.4018, 0.6928], ["O", 0.1124, 0.4369, 0.7976], ["Si", 0.9708, 0.2547, 0.7446], ["O", 0.8524, 0.5734, 0.8719], ["O", 0.9253, 0.1448, 0.9604], ["Si", 0.9068, 0.7354, 0.8653], ["O", 0.5904, 0.3711, 0.8801], ["O", 0.8474, 0.2422, 0.6284], ["O", 0.2533, 0.659, 0.7639], ["O", 0.3618, 0.1831, 0.6274], ["Si", 0.4547, 0.5418, 0.6937], ["O", 0.193, 0.0168, 0.9198], ["P", 0.6311, 0.8143, 0.6667], ["O", 0.7708, 0.5633, 0.6293], ["O", 0.9443, 0.1734, 0.7752], ["Si", 0.4966, 0.9933, 0.8184], ["O", 0.64, 0.3258, 0.7153], ["Si", 0.7513, 0.4272, 0.8872], ["Si", 0.3138, 0.2875, 0.6411], ["Si", 0.9575, 0.3362, 0.8797], ["O", 0.8188, 0.4123, 0.6634], ["O", 0.8618, 0.9833, 0.8131], ["O", 0.1881, 0.708, 0.9188], ["Si", 0.2041, 0.5548, 0.663], ["O", 0.2404, 0.352, 0.9604], ["O", 0.5947, 0.8268, 0.877], ["Si", 0.6652, 0.6867, 0.9483], ["O", 0.1602, 0.1749, 0.8214], ["O", 0.8697, 0.3191, 0.7374], ["O", 0.7269, 0.9163, 0.6899], ["O", 0.0585, 0.9905, 0.6303], ["Si", 0.2246, 0.6046, 0.9012], ["O", 0.5094, 0.5547, 0.8717], ["Si", 0.4779, 0.9624, 0.6678], ["O", 0.5022, 0.546, 0.9576], ["Si", 0.0608, 0.9902, 0.8985], ["O", 0.2396, 0.1934, 0.6698], ["O", 0.1797, 0.2935, 0.6283], ["O", 0.6923, 0.8445, 0.6373], ["O", 0.7839, 0.6605, 0.9614], ["O", 0.0014, 0.7864, 0.8367], ["O", 0.3241, 0.1276, 0.9633], ["P", 0.7365, 0.5437, 0.7801], ["O", 0.9437, 0.0038, 0.916], ["P", 0.7099, 0.3242, 0.9434], ["O", 0.8166, 0.3068, 0.96], ["O", 0.4574, 0.3576, 0.7469], ["P", 0.1921, 0.0045, 0.952], ["O", 0.0022, 0.5647, 0.8207], ["O", 0.791, 0.4948, 0.7549], ["O", 0.5382, 0.0366, 0.6995], ["Si", 0.4815, 0.3029, 0.7166], ["O", 0.3149, 0.8967, 0.7399], ["O", 0.6156, 0.1958, 0.9243], ["Si", 0.2128, 0.4987, 0.7708], ["O", 0.3122, 0.5288, 0.6831], ["O", 0.7767, 0.4469, 0.9216], ["O", 0.7526, 0.9225, 0.7709], ["P", 0.8827, 0.5519, 0.6463], ["Si", 0.0108, 0.7064, 0.8096], ["O", 0.8197, 0.1854, 0.6812], ["O", 0.7212, 0.0313, 0.9229], ["Si", 0.579, 0.0315, 0.9297], ["Si", 0.6341, 0.7065, 0.8813], ["O", 0.8311, 0.315, 0.8054], ["O", 0.1939, 0.8297, 0.6332], ["O", 0.52, 0.027, 0.6372], ["O", 0.1713, 0.6699, 0.6772], ["O", 0.058, 0.9862, 0.964], ["Si", 0.1777, 0.7053, 0.9523], ["O", 0.9297, 0.127, 0.7231], ["O", 0.0766, 0.4881, 0.8895], ["O", 0.3078, 0.6998, 0.9653], ["O", 0.8605, 0.6691, 0.793], ["O", 0.639, 0.228, 0.7662], ["Si", 0.3822, 0.996, 0.7126], ["Si", 0.101, 0.0412, 0.6624], ["O", 0.1266, 0.7833, 0.7852], ["O", 0.3972, 0.3716, 0.9138], ["O", 0.6462, 0.0016, 0.8087], ["O", 0.6658, 0.4222, 0.8015], ["O", 0.9554, 0.2308, 0.9031], ["O", 0.3583, 0.4992, 0.7758], ["Si", 0.4558, 0.3944, 0.8813], ["Si", 0.4621, 0.8503, 0.8773], ["O", 0.5208, 0.9952, 0.961], ["O", 0.1273, 0.389, 0.7448], ["O", 0.6667, 0.6895, 0.9142]]}, "definitions": "The barrier for holes is the channel's valence edge less the insulator's, and that for electrons is the insulator's conduction edge less the channel's. By our own rule, the glass's valence edge passes over one filled level for every 20 anions, which in oxides usually puts it 0.2 to 0.7 eV under the highest, and with nitrogen can put it further. Its conduction edge passes over up to as many empty levels that are spread over fewer than ten atoms.", "run_times": ["r²SCAN and HSE06 on the channel's crystal (4 atoms): 11 s on 16 vCPUs (Intel Xeon).", "melt, quench and vibrations of the glass with PET-MAD, 6 runs (124 atoms): 1,257 to 6,115 s each on 4 vCPUs (AMD EPYC, Intel Xeon).", "r²SCAN relaxation of the glass in the DFT code, 6 runs (124 atoms): 129 to 330 s each on 16 vCPUs (AMD EPYC, Intel Xeon).", "levels of the glass in the DFT code, once with HSE06 and twice with dielectric-dependent PBE0, 6 runs (124 atoms): 301 to 378 s each on 16 vCPUs (AMD EPYC).", "melt and quench of the insulator on the channel with PET-MAD, 10 runs (301 atoms): 1,479 to 1,804 s each on 16 vCPUs (AMD EPYC).", "r²SCAN relaxation of the stack in the DFT code, 10 runs (391 atoms): 347 to 816 s each on 16 vCPUs (AMD EPYC, Intel Xeon)."]}